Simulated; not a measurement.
{"step": "AlHI2* → AlHI* + I*", "face": "Al₃Ti(110)", "about": "Part of a network of reactions for the thermal atomic layer deposition of Al3Ti on itself. The slab was cut from the crystal at rev-vdW-DF2's lattice (a = 3.833, c = 8.610 Å), and is 8.1 Å thick, with its lowest 57% of atoms held and Al outermost. In rev-vdW-DF2 it had the lowest surface energy of 23 endings of 9 low-index faces that aren't polar, each in its smallest cell, at chemical potentials midway between those of the film's equilibria with its two neighbouring solids. In rev-vdW-DF2's tests of this slab with Cl, CO and an adatom, a finer k-mesh than the energies' moved an energy of adsorption by up to 0.03 eV (1.9%), a wider cell (where the site was the same) by 0.007 eV (0.5%), and more held layers by 0.07 eV (4.5%), where the percentages are of those energies' mean size.", "method": "Plane-wave PAW DFT in our DFT code. rev-vdW-DF2 made the structures and vibrations, from starts that learned potentials proposed, and r²SCAN+rVV10, optB88-vdW and RPBE are single points on those structures. optB88-vdW is close kin to rev-vdW-DF2, so their agreement shows little, and RPBE has no dispersion, so it binds large fragments too weakly. A star marks what is adsorbed. Each fragment is alone in its cell on a clean face, where a film that grows is crowded and rough. Energies are electronic, with no zero-point energy unless they say so. The slab is Al66Ti18, with its lowest 48 atoms held, in a cell of 1.40 nm² by 25 Å, with a dipole correction. Its k-mesh is 2×2 shifted for structures and 3×3 shifted for energies, which are extrapolated from a Gaussian smearing of 0.2 eV. Each energy had a search for lower electronic states. rev-vdW-DF2's also tested for a magnet, and the other methods have spin only where it found one. Wavenumbers are with the slab held still, so by the reduced mass the stretch of a bond to one of its atoms is too low, by up to about half where that atom is much the lighter. Reactants and products are each at their lowest found, and apart, from runs that aren't among those timed here. Free molecules and solids were relaxed in rev-vdW-DF2 too, in cells and meshes of their own, and each method has one cutoff for them and the slab. Atoms count as bonded within 1.22 times the sum of their covalent radii plus 0.1 Å, and hollows of different stacking aren't told apart.", "search": "The learned potential PET-MAD began 18 scans and 40 guesses with the bonds half made, and refined the lowest, which it also tried at 24 other places. Another learned potential climbed from 32 copies of the lowest tops. DFT tried 3 of the lowest paths, and a lower one may exist. Moves between sites and conformers are taken to be faster than the step. One calculator jumped between all these structures, which is the likely cause of any warning on its trajectory's energy.", "known_errors": ["Against 15 barriers of small molecules on Ru, Rh, Ir and NiAl, derived from measurements (three are those of functionals that match molecular beams, one of them RPBE), the mean absolute error was 0.41 eV (46% of the mean size) in rev-vdW-DF2, 0.50 (55%) in r²SCAN+rVV10, 0.35 (39%) in optB88-vdW and 0.16 (18%) in RPBE. On average rev-vdW-DF2 put the 7 from the gas 0.56 eV (77%) too low, the 5 splittings on the surface 0.29 eV (31%) too low and the 3 recombinations 0.28 eV (22%) too high. In rev-vdW-DF2, 29 differences between them of over 0.2 eV (0.87 on average) were 58% off, and 86% had the right sign. So rev-vdW-DF2 missed our pass mark (0.2 eV and 25%, with differences under 50% off and 85% right in sign). RPBE met it. Trends between faces are barely tested. No measured case had a halogen, a precursor or a large ligand, or was on Mo or a silicide.", "In all 26 whole reactions that were checked against tabulated enthalpies (of metal halides, carbonyls and RuO₄), all four methods put the way from the gaseous precursor to the film too far uphill, by a mean 1.6 to 1.9 eV a molecule (47% to 57% of the mean size). Their spread doesn't show this error, and how it's shared among the steps is unknown.", "A random 162 steps were searched again on PET-MAD alone, about three times as hard and from another seed. In rev-vdW-DF2 its top was over 0.1 eV lower (about 14% of a typical barrier) in 24, and that much higher in 11. Only 10 of the lower ones were converged saddles that lead to the products, and those were at most 0.5 eV lower.", "As a test of the program alone, VASP made r²SCAN+rVV10 single points on the same structures for 1099 steps of smaller fragments without spin. Its barriers differed from our DFT code's by a mean 0.004 eV (0.6% of their mean size), and by at most 0.03."], "outcome": "The top is a saddle that was converged on DFT's forces, with a negative curvature along its mode. DFT relaxations from its two sides gave the structures before and after it. Those could stop at 0.05 eV/Å, so either may be a shelf and no true minimum.", "top_above_the_reactants_eV": {"rev-vdW-DF2": 0.25, "r²SCAN+rVV10": 0.28, "optB88-vdW": 0.24, "RPBE": 0.24, "range": "0.04 eV, 16% of their mean size (0.04 eV without RPBE)"}, "top_above_the_free_molecule_eV": {"rev-vdW-DF2": -2.08, "r²SCAN+rVV10": -2.21, "optB88-vdW": -2.03, "RPBE": -1.28, "range": "0.93 eV, 49% of their mean size (0.18 eV without RPBE)", "signs": "agree"}, "reaction_energy_eV": {"rev-vdW-DF2": 0.26, "r²SCAN+rVV10": 0.26, "optB88-vdW": 0.24, "RPBE": 0.16, "range": "0.10 eV, 43% of their mean size (0.02 eV without RPBE)", "signs": "agree"}, "rates": {"about": "By transition-state theory, at kT/h over the highest in free energy of the top and the two sides, with no tunnelling, diffusion or count of equivalent paths. Where two fragments meet, a constant is per site, and is to be multiplied by both coverages. The adsorbate's atoms vibrate harmonically on a rigid slab, with imaginary modes and those under 50 cm⁻¹ raised to that, which understates the entropy of what is loosely bound.", "°C": [200, 300, 400], "forward": {"rev-vdW-DF2_zero_point_change_to_the_top_eV": -0.01, "rev-vdW-DF2_prefactor_over_the_top_at_300_°C_per_s": "2.1e+12", "log10_rate_constant_per_s": {"rev-vdW-DF2": [9.8, 10.3, 10.6], "r²SCAN+rVV10": [9.5, 10.0, 10.4], "optB88-vdW": [9.9, 10.3, 10.6], "RPBE": [9.9, 10.4, 10.7], "range": [0.4, 0.4, 0.3], "range_without_RPBE": [0.4, 0.3, 0.2]}}, "backward": {"rev-vdW-DF2_zero_point_change_to_the_top_eV": 0.0, "rev-vdW-DF2_prefactor_over_the_top_at_300_°C_per_s": "1.5e+12", "log10_rate_constant_per_s": {"rev-vdW-DF2": [12.3, 12.3, 12.3], "r²SCAN+rVV10": [12.0, 12.0, 12.1], "optB88-vdW": [12.2, 12.2, 12.2], "RPBE": [11.4, 11.5, 11.6], "range": [0.9, 0.8, 0.7], "range_without_RPBE": [0.3, 0.3, 0.2]}}, "from_the_gas": {"about": "Of an ideal gas that is trapped at every collision, and then either leaves or takes this step, on 15 sites a nm².", "collisions_per_site_and_s_at_10_Pa": [4800.0, 4400.0, 4000.0], "log10_chance_per_collision": {"rev-vdW-DF2": [0.0, 0.0, 0.0], "r²SCAN+rVV10": [0.0, 0.0, 0.0], "optB88-vdW": [0.0, 0.0, 0.0], "RPBE": [0.0, 0.0, 0.0], "range": [0.0, 0.0, 0.0], "range_without_RPBE": [0.0, 0.0, 0.0]}}}, "in_rev-vdW-DF2": {"apart": {"AlHI2*": "Al to 4 Al and 1 Ti; H to 1 Al; I to 1 Al (×2)", "AlHI*": "Al to 4 Al and 1 Ti; H to 1 Al", "I*": "I to 2 Al"}, "along_the_path": {"before": {"eV_against_the_top_on_the_structures_mesh": -0.24, "parting_Al1–I3_Å": 2.69, "bonded": "Al to 4 Al and 1 Ti; H to 1 Al; I to 1 Al (×2)"}, "top": {"eV_against_the_top_on_the_structures_mesh": 0.0, "parting_Al1–I3_Å": 3.52, "bonded": "Al to 4 Al and 1 Ti; H to 1 Al; I to 2 Al"}, "after": {"eV_against_the_top_on_the_structures_mesh": -0.01, "parting_Al1–I3_Å": 3.8, "bonded": "Al to 4 Al and 1 Ti; H to 1 Al; I to 2 Al"}}, "at_the_top": {"bonds_to_the_slab_Å": {"Al1–Ti(s)": [2.58], "Al1–Al(s)": [2.63, 2.87, 2.88, 3.13], "H2–Al(s)": [1.77], "I3–Al(s)": [2.78, 2.96]}, "own_bonds_Å": {"Al1–H2": 1.8, "Al1–I4": 2.57}, "bader_charge_e": -1.34, "bader_charges_e": {"Al1": 0.85, "H2": -0.85, "I3": -0.67, "I4": -0.68}, "work_function_eV": {"clean": 4.3, "with_it": 4.62}, "d_band_centre_of_the_bonded_atoms_when_clean_eV": 1.23, "largest_move_of_a_slab_atom_Å": 0.19, "wavenumbers_cm-1": "19i 19 25 30 86 97 139 227 364 513 1032 1246", "structure_Å": "Al1 0.00 0.00 1.24; H2 -0.93 1.45 1.76; I3 2.77 1.76 2.51; I4 -0.37 -1.55 3.25; Ti(s) 0.33 -0.18 -1.32; Al(s) -1.07 -2.36 -0.01; Al(s) 1.66 1.98 -0.03; Al(s) 1.70 -2.30 -0.04; Al(s) -1.12 2.10 0.13; Al(s) 4.38 1.96 0.05"}}, "notes": ["No barrier was sought between the gas and its adsorbed state."], "run_times": ["a search for a fragment's poses with the learned potential PET-MAD (88 atoms): 523 s on 16 vCPUs (Intel Xeon).", "a search for a step's saddles with the learned potential PET-MAD (88 atoms): 1,072 s on 16 vCPUs (Intel Xeon).", "rev-vdW-DF2 search for a saddle and its ends in our DFT code, with the learned potential PET-MAD choosing the steps, 2 runs (88 atoms): 419 to 459 s each on 16 vCPUs (AMD EPYC, Intel Xeon).", "rev-vdW-DF2 relaxation of a slab in our DFT code (84 atoms): 22 s on 16 vCPUs (AMD EPYC).", "rev-vdW-DF2 single point on a slab in our DFT code, with a search for lower electronic states, 3 runs (84 to 88 atoms): 16 to 615 s each on 16 vCPUs (AMD EPYC, Intel Xeon).", "r²SCAN+rVV10 single point on a slab in our DFT code, with a search for lower electronic states, 2 runs (84 to 88 atoms): 87 to 127 s each on 16 vCPUs (AMD EPYC).", "optB88-vdW single point on a slab in our DFT code, with a search for lower electronic states, 2 runs (84 to 88 atoms): 23 to 35 s each on 16 vCPUs (AMD EPYC).", "RPBE single point on a slab in our DFT code, with a search for lower electronic states, 2 runs (84 to 88 atoms): 21 to 33 s each on 16 vCPUs (AMD EPYC).", "searches for saddles and their ends with a learned potential, and not DFT (88 atoms): 18 s on one shared H100.", "rev-vdW-DF2 force constants of an adsorbate by finite differences in our DFT code (88 atoms): 228 s on 16 vCPUs (AMD EPYC)."]}